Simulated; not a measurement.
{"formula": "CaNiPd", "space_group": "Imma", "property": "optical response and colour of a metal", "method": {"name": "r²SCAN", "program": "dft", "known_error": "In our tests on 21 metals, its reflectance near 633 nm missed the measured one by 4 percentage points in the median, but by 19 to 28 in copper, TiN and AuAl₂, and in an earlier test by 38 in VN."}, "notes": ["The spectrum is that of independent particles, without local fields or spin–orbit coupling. The free electrons' damping isn't calculated, but taken as 0.1 eV. The transitions between bands are smeared by 0.1 eV, and their lifetimes, which would smooth peaks and dips, are left out.", "A reflectance is a flat surface's at normal incidence, and the colour is that of its mirror reflection in daylight. They and ε are means over polarisations. The film is free-standing and has that mean ε, and the sunlight is AM1.5G. The sphere is far smaller than the wavelength, and a value for a range is a mean over photon energy.", "These are the figures of the magnetic order that is given, and can change much with that order. The plasma energy and colour can be far off if the moments are false.", "The lowest plasmon is taken as the first energy at which ε₁ rises through zero with an ε₂ under 2, or under 5 if that zero is sharp. The strongest peak of energy loss can lie far higher. Over 8 eV ε₁ often grazes zero, so the plasmon can be many eV wide, and another zero could have counted. Its energy hasn't been tested against measurement."], "caution": "The crystal's structure or ground state is in some doubt; see the notes after the results.", "values": {"unscreened_plasma_energy_of_free_electrons_eV": 3.46, "least_unscreened_plasma_energy_over_polarisations_eV": 3.32, "polarisation_of_plasmon_and_onset": "none, as they are those of the mean ε", "lowest_plasmon_eV": 8.66, "interband_onset_eV": null, "reflectance_percent": {"450 nm": 51, "550 nm": 53, "633 nm": 60, "650 nm": 60}, "permittivity_at_633_nm": {"ε1": -6.5, "ε2": 17}, "interband_ε2": {"0.5 eV": 54, "0.75 eV": 47, "1 eV": 42, "1.25 eV": 30, "1.5 eV": 24, "2 eV": 16, "3 eV": 9.6, "5 eV": 4.7}, "plasmonic_quality_−ε1/ε2_at_633_nm": 0.39, "colour_CIELAB": {"L*": 79, "a*": 2, "b*": 4, "C*": 4}, "sunlight_absorbed_by_an_opaque_piece_percent": 40, "daylight_through_a_10_nm_film_percent": 30, "width_of_hyperbolic_range_eV": 0.0, "absorption_of_a_small_sphere_in_water_um2_per_um3": {"400 to 700 nm": 21, "700 to 1350 nm": 5.2}, "mean_interband_ε2_from_800_to_2500_nm": 39}, "structure": {"cell": {"a": 5.057, "b": 5.456, "c": 7.344}, "sites": [["Ca", "4e", 0, 0.25, 0.6197], ["Ni", "4c", 0.25, 0.25, 0.25], ["Pd", "4a", 0, 0, 0]], "relaxed_in": "r²SCAN", "starting_structure": "a calculated one from the Alexandria database"}, "ground_state": {"method": "r²SCAN", "program": "dft", "energy_above_hull_meV_per_atom": 21, "magnetic_order": "ferromagnetic", "kind_of_order_is_decided_in_this_method": false}, "notes_on_the_results": {"notes": ["The free electrons' plasma energy is 3.46 eV (3.6 along a, 3.3 along b and 3.4 along c). With the transitions between bands, the lowest plasmon lies at 8.66 eV, where the mean ε₁ rises through zero and ε₂, with the free electrons' part, is 1.6.", "The mean ε₂ of the transitions between bands is already over 1 at 0.3 eV, the lowest energy that is looked at, so no onset is given. A clear window, in which it stays under 1 just above the plasmon, is looked for only where the plasmon lies under 5 eV.", "At 633 nm, depending on the polarisation, it reflects 58% along a, 61% along b and 60% along c, a contrast of 2 points by the unrounded values.", "The absorption of a small sphere of it in water has no strong, clear peak between 0.5 and 5 eV, but rises to 98 μm² per μm³ by 5 eV. The sphere's plasmon needs ε₁ near −3.5 and a small ε₂.", "From 0.52 eV to 1.05 eV, ε₁ is negative for one polarisation and positive for another, and that is the widest of several such stretches. But to count as hyperbolic it has to be larger in size than ε₂ in both, and no such range is 0.05 eV wide. Within that stretch it comes nearest at 0.84 eV, where ε is −21 + 47i along a, 10 + 43i along b and 0.35 + 52i along c.", "The remaining notes are on the crystal's structure and ground state.", "The magnetic order is undecided, since the lowest states are too close to rank with confidence. DFT often gives a metal weak moments that the real one lacks, so this one's may not be real."]}, "run_times": {"this_property": ["r²SCAN single point with independent-particle optics (6 atoms, 10×10×10 k-mesh, 108 bands, k·p interpolation between the k-points, spin-polarised): 63 s on 16 vCPUs (AMD EPYC)."]}}